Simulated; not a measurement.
{"formula": "Rh5Ir", "space_group": "Cmmm", "property": "Bader charges", "method": {"name": "r²SCAN, with Bader's analysis of the density", "program": "our DFT code", "known_error": "In our tests on over 100 crystals, our DFT code's and VASP's mean charges of an element differed by 0.01 e in the median, and by about 0.3 e at most, in perchlorates, where our DFT code's match a calculation with all the electrons."}, "notes": ["A Bader charge is not an oxidation state: in a salt it's usually smaller, and in an alloy it also counts how the atoms share the space.", "Our own script averages the atoms' charges, and gives any maximum of the density on a bond between two like atoms of a non-metal or metalloid to those atoms.", "Electrons between the atoms, as in an electride, count as an atom's unless the density has a maximum there.", "The values leave out spin–orbit coupling."], "values": {"mean_charges_e": {"Rh": 0.03, "Ir": -0.15}, "mean_basin_volumes_Å3": {"Rh": 13.5, "Ir": 15.2}}, "structure": {"cell": {"a": 3.807, "b": 11.42, "c": 3.808}, "sites": [["Rh", "2a", 0, 0, 0], ["Rh", "4i", 0, 0.3334, 0], ["Rh", "4j", 0, 0.1648, 0.5], ["Ir", "2c", 0.5, 0, 0.5]], "relaxed_in": "r²SCAN", "starting_structure": "a calculated one from the Alexandria database"}, "ground_state": {"method": "r²SCAN", "program": "our DFT code", "energy_above_hull_meV_per_atom": 4, "magnetic_order": "none"}, "run_times": {"this_property": ["Our DFT code, r²SCAN single point with Bader charges (6 atoms, 972 k-points): 27 s on 4 vCPUs (Intel Xeon)."]}}